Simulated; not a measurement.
{"formula": "Ti4Mo2In3C3", "space_group": "C2/c", "property": "plasma frequency and Fermi velocity", "method": {"name": "r²SCAN", "program": "The DFT code and BoltzTraP2 26.3.1", "known_error": "In our tests on 28 metals, its plasma frequencies missed the measured ones by 13% in the median and were mostly too high, most of all in the magnets Fe and FeSn, at 1.7 and 2.6 times the measured."}, "notes": ["BoltzTraP2 interpolated the bands from 1214 irreducible k-points. The sums over the Fermi surface are at 300 K, without spin–orbit coupling. The plasma frequency is Drude's, unscreened. All electrons are taken to have one mean free path λ, which isn't calculated. Correlations that make electrons heavier are left out."], "structure": {"cell": {"a": 9.298, "b": 5.387, "c": 14.42, "beta": 102.36}, "sites": [["Ti", "8f", 0.11, 0.0806, 0.0822], ["Ti", "8f", 0.2216, 0.0856, 0.4178], ["Mo", "8f", 0.0605, 0.4143, 0.9228], ["In", "4e", 0, 0.908, 0.25], ["In", "8f", 0.1626, 0.4207, 0.2494], ["C", "4c", 0.25, 0.25, 0], ["C", "8f", 0.0842, 0.2474, 0.5]], "relaxed_in": "r²SCAN", "starting_structure": "a calculated one from the Open Quantum Materials Database"}, "values": {"plasma_frequency_eV": 2.48, "rms_fermi_velocity_1e5_m_per_s": 2.89, "resistivity_times_mean_free_path_1e-16_ohm_m2": 24.9, "lowest_plasma_frequency_eV": 1.66, "highest_plasma_frequency_eV": 2.81, "resistivity_times_mean_free_path_along_best_axis_1e-16_ohm_m2": 20.1, "resistivity_times_mean_free_path_along_worst_axis_1e-16_ohm_m2": 47.4}, "ground_state": {"method": "r²SCAN", "program": "dft", "energy_above_hull_meV_per_atom": 31, "magnetic_order": "none"}, "notes_on_the_results": {"notes": ["The plasma frequency is 2.81 eV at 2° from a, 2.79 along b and 1.66 at 2° from the normal to the ab plane, with a root mean square of 2.48. On their own k-mesh, these sums have 0.41 states per eV and atom at the Fermi level.", "The resistivity times λ is 20.1 × 10⁻¹⁶ Ω m² along a, 20.1 along b and 47.4 normal to the ab plane, with a harmonic mean of 24.9."]}, "run_times": {"this_property": ["r²SCAN single point with band energies, 8 runs (24 atoms, 144 k-points): from 22 s (bands at 64 k-points) to 91 s (bands at 320 k-points) on 16 vCPUs (AMD EPYC), summing to 9.0 min.", "BoltzTraP2, band interpolation and Boltzmann transport, 4 runs (24 atoms): from 3 s (9 bands, 64 irreducible k-points) to 7 s (10 bands, 1,214 irreducible k-points) on 4 vCPUs (AMD EPYC), summing to 16 s.", "Together these used 2.4 vCPU-hours."]}}